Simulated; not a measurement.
{"formula": "Fe2CoRh9", "space_group": "P4/mmm", "property": "Bader charges", "method": {"name": "r²SCAN, with Bader's analysis of the density", "program": "our DFT code", "known_error": "In our tests on over 100 crystals, our DFT code's and VASP's mean charges of an element differed by 0.01 e in the median, and by about 0.3 e at most, in perchlorates, where our DFT code's match a calculation with all the electrons."}, "notes": ["Sites are numbered by element in the order of the structure's list, and are given only where an element's atoms differ by 0.05 e or more.", "A Bader charge is not an oxidation state: in a salt it's usually smaller, and in an alloy it also counts how the atoms share the space.", "Our own script averages the atoms' charges, and gives any maximum of the density on a bond between two like atoms of a non-metal or metalloid to those atoms.", "Electrons between the atoms, as in an electride, count as an atom's unless the density has a maximum there.", "The remaining notes are on the crystal's structure and ground state.", "r²SCAN puts the magnetic metals Cr, Fe and Co too low in energy beside many of their compounds, so one that has been made can seem unstable, most of all where that element is among its competing phases.", "r²SCAN can give a metal moments that are too large, or that the real one lacks, and can choose the wrong order."], "caution": "The crystal's structure or ground state is in some doubt; see the notes after the results.", "values": {"mean_charges_e": {"Fe": 0.79, "Co": 0.52, "Rh": -0.23}, "charges_of_unlike_sites_e": {"Rh1": -0.17, "Rh2": -0.26, "Rh3": -0.26, "Rh4": -0.22}, "mean_basin_volumes_Å3": {"Fe": 9.9, "Co": 10.1, "Rh": 14.6}}, "structure": {"cell": {"a": 3.77, "c": 11.323}, "sites": [["Fe", "2g", 0, 0, 0.3335], ["Co", "1a", 0, 0, 0], ["Rh", "1c", 0.5, 0.5, 0], ["Rh", "2e", 0, 0.5, 0.5], ["Rh", "2h", 0.5, 0.5, 0.3333], ["Rh", "4i", 0, 0.5, 0.1648]], "relaxed_in": "r²SCAN", "starting_structure": "a calculated one from the Alexandria database"}, "ground_state": {"method": "r²SCAN", "program": "our DFT code", "energy_above_hull_meV_per_atom": 25, "magnetic_order": "antiferromagnetic", "kind_of_order_is_decided_in_this_method": false}, "notes_on_the_results": {"notes": ["The remaining notes are on the crystal's structure and ground state.", "The magnetic order is undecided, since the lowest states are too close to rank with confidence."]}, "run_times": {"this_property": ["Our DFT code, r²SCAN single point with Bader charges (24 atoms, 392 k-points, spin-polarised): 2.5 min on 16 vCPUs (Intel Xeon)."]}}